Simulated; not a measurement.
{"material": "Fm-3m LaH₂(111) on I4/mcm Ta₅Si₃(110)", "family": "joints between two conductors", "design": {"substrate": "Ta5Si3", "film": "LaH2", "fit": 1}, "method": "One abrupt interface between two stoichiometric slabs in vacuum, at 0 K, with the film strained to the substrate. Indices are on the axes of each space group's standard setting. Each crystal was relaxed beforehand in r²SCAN+rVV10 in VASP. The learned potential PET-MAD ranked its faces and endings, and with D3 chose the arrangement, and but for magnetic metals and some other magnets set the film's thinning and inner displacements and each slab's far face, which DFT holds as they are. r²SCAN+rVV10 in our DFT code (PAW, 480 eV, dipole correction) relaxed up to 6 Å on each side of the interface, and the same atoms of each slab alone, for up to three pairs of endings. The values are those of the pair with the highest work of separation less the cost of its two cuts, which is the potential's less what the bare slabs gain in DFT.", "check_against_measurements": {"summary": "The works were compared with published values for 30 pairs. The 6 pairs of solid elements, whose values rest on estimated surface energies, were 0.27 J/m² off (root mean square), but the 24 of a metal on a carbide, nitride or boride, mostly measured as liquid drops and then raised by 28% (the median by which the solid metals' calculated surface energies exceed their liquids' measured surface tensions), were 1.3 J/m² too high on average, and their differences hardly beat predicting none (1.15 against 1.26 J/m²). The work functions of 41 faces, nearly all of elements, were 0.31 eV off, and 0.11 eV too low on average. Works between other compounds, and the distance, are unchecked. About a fifth of the library was added after this comparison: most of its magnets, ordered alloys and semimetals, every crystal of over 24 atoms, and those with Pr, Nd or a noble gas.", "properties": {"work of separation": {"bar": "missed, with an error in a change of 1.18 J/m², against a bar of 0.45 and 1.44 for predicting no change", "least_change_taken_as_resolved": "1.45 J/m²"}, "contact potential": {"bar": "missed, with an error in a change of 0.41 eV, against a bar of 0.30 and 0.82 for predicting no change", "least_change_taken_as_resolved": "0.45 eV"}}}, "warnings": ["Nothing tests how far the two crystals would react in time, or whether this interface could be grown. Other faces, endings or oxygen contents can give very different values."], "caution": "Some of these results are doubtful; see the notes after them.", "substrate": {"formula": "Ta5Si3", "space_group": "I4/mcm", "lattice_lengths_A": [9.935, 9.935, 5.081], "face": "(110)", "cells_in_the_ending": 1, "outer_planes_before_relaxing": "Ta₂Si, Ta₂ at 1.1 Å, Ta₂Si₂ at 2.5 Å", "on_the_relaxed_bare_face": "each element's outermost atom lies at a depth of 0.0 Å for Si and 0.1 Å for Ta", "bare_work_function_eV": 4.13}, "film": {"formula": "LaH2", "space_group": "Fm-3m", "lattice_lengths_A": [5.651, 5.651, 5.651], "face": "(111)", "cells_in_the_ending": 1, "outer_planes_before_relaxing": "H, La at 0.8 Å, H at 1.6 Å", "on_the_relaxed_bare_face": "each element's outermost atom lies at a depth of 0.0 Å for H and 1.0 Å for La", "note": "The lattice lengths are the unstrained crystal's, and the bare levels the strained film's.", "bare_work_function_eV": 2.69}, "fit": "8 cells of LaH₂(111) on 3 of Ta₅Si₃(110), with [12-3] along [1-13], in 107.1 Å² and 192 atoms; the film is strained by +1.5% and −4.6% in the plane and +0.6% along its normal", "values": {"work_of_separation_J_per_m2": 2.41, "shortest_distance_across_A": 1.92, "contact_potential_eV": -1.44}, "standard_errors": {"work_of_separation_J_per_m2": 0.02, "contact_potential_eV": 0.06, "shortest_distance_across_A": 0.04}, "definitions": {"work_of_separation_J_per_m2": "The energy to part the interface into two relaxed slabs, with the film still strained.", "shortest_distance_across_A": "The shortest distance between an atom of the substrate and one of the film.", "contact_potential_eV": "The film's work function less the substrate's, on the bare faces that join.", "standard_errors": "Rough allowances for tied endings, a field in a slab, charge in r²SCAN's bands or a semimetal's gap on the k-mesh. They aren't statistical, and leave out the method's own error."}, "search": ["the learned potential PET-MAD, with D3's dispersion, relaxed 30 placings of 3 pairs of endings, and has a work of separation of 2.48 J/m² for this one", "Ta₅Si₃ ends, before relaxing and in one cell of its face, in Ta₂Si, Ta₂ at 1.1 Å, Ta₂Si₂ at 2.5 Å", "LaH₂ ends, before relaxing and in one cell of its face, in H, La at 0.8 Å, H at 1.6 Å"], "other_endings": ["in the same DFT with Ta₅Si₃ ending in Ta₂, Ta₂Si at 1.0 Å, Si₂ at 2.1 Å, which ranks 0.04 J/m² behind: contact potential −1.56 eV and work of separation 2.38 J/m², with a bare work function of 4.25 eV for Ta₅Si₃ and H–Ta nearest across (its joined cell's furthest atom, of H, moved 2.37 Å; less sure, for a rearranged joined cell)", "in the same DFT with Ta₅Si₃ ending in Si₂, Ta₂Si at 1.1 Å, Ta₂ at 2.1 Å, which ranks 0.29 J/m² behind: contact potential −2.26 eV and work of separation 2.12 J/m², with a bare work function of 4.95 eV for Ta₅Si₃ and H–Ta nearest across (its joined cell's furthest atom, of H, moved 2.32 Å; less sure, for a rearranged joined cell and a slab that may have changed form)", "another pair of endings ties with the first, in this ranking or in the potential's alone, so its values could have come first"], "bonding": "shortest distance across 1.92 Å (H–Ta, the film's atom first); contacts within 1.17 times their covalent radii and 0.7 Å of both atoms' shortest: H–Ta 5.6 per nm² at 1.92–1.95 Å, La–Si 3.7 per nm² at 2.90–3.47 Å, La–Ta 5.6 per nm² at 3.32–3.89 Å", "structure": {"cell_A": [[7.621, 7.025, 0.0], [-7.621, 7.025, 0.0], [0.0, 0.0, 40.32]], "symbols": "Si Si Ta Ta Si Ta Ta Ta Ta Si Si Ta Ta Si Ta Ta Si Si Ta Ta Si Ta Ta Ta Ta Si Si Ta Ta Si Ta Ta Si Si Ta Ta Si Ta Ta Ta Ta Si Si Ta Ta Si Ta Ta Si Si Ta Ta Si Ta Ta Ta Ta Si Si Ta Ta Si Ta Ta Si Si Ta Ta Si Ta Ta Ta Ta Si Si Ta Ta Si Ta Ta Si Si Ta Ta Si Ta Ta Ta Ta Si Si Ta Ta Si Ta Ta H La H H La H H La H H La H H La H H La H H La H H La H H La H H La H H La H H La H H La H H La H H La H H La H H La H H La H H La H H La H H La H H La H H La H H La H H La H H La H H La H H La H H La H H La H H La H H La H", "substrate_atoms": 96, "positions_from_the_learned_potential_A": [[-1.27, 7.02, 7.03], [1.27, 7.03, 7.03], [-5.07, 4.96, 8.08], [2.55, 9.09, 8.08], [0.0, 10.54, 8.1], [0.0, 8.05, 9.12], [0.01, 13.02, 9.12], [-3.81, 3.51, 10.52], [1.27, 10.54, 10.52], [-5.08, 5.83, 10.53], [2.54, 8.22, 10.53], [0.0, 13.04, 11.97], [-0.0, 8.04, 11.97], [-0.0, 10.54, 12.85], [2.54, 9.1, 13.02], [-5.08, 4.95, 13.02], [1.27, 7.03, 14.04], [-1.27, 7.03, 14.04], [0.0, 11.97, 15.04], [0.0, 9.09, 15.06], [2.54, 10.54, 15.25], [2.55, 8.04, 16.14], [-5.08, 6.01, 16.12], [1.27, 10.52, 17.59], [-3.82, 3.52, 17.6], [-0.02, 12.84, 17.52], [0.01, 8.2, 17.55], [-5.1, 6.04, 18.93], [2.55, 8.0, 19.05], [2.47, 10.56, 20.04], [-0.11, 9.05, 19.98], [-0.01, 11.92, 19.91], [-6.35, 7.02, 7.03], [-3.81, 7.03, 7.03], [5.09, 4.96, 8.08], [-2.53, 9.09, 8.08], [2.54, 3.51, 8.1], [-5.08, 8.05, 9.12], [2.55, 5.99, 9.12], [-1.27, 10.54, 10.52], [3.81, 3.51, 10.52], [5.08, 5.83, 10.53], [-2.54, 8.22, 10.53], [2.54, 6.01, 11.97], [-5.08, 8.04, 11.97], [2.54, 3.51, 12.85], [-2.54, 9.1, 13.02], [5.08, 4.95, 13.02], [-3.81, 7.03, 14.04], [-6.35, 7.03, 14.04], [2.54, 4.96, 15.05], [-5.08, 9.1, 15.03], [-2.54, 10.54, 15.2], [-2.55, 8.04, 16.12], [5.08, 6.01, 16.11], [3.81, 3.53, 17.5], [-1.27, 10.52, 17.5], [2.52, 5.84, 17.55], [-5.08, 8.24, 17.51], [5.11, 6.08, 18.98], [-2.61, 7.97, 19.04], [-2.51, 10.55, 19.78], [-5.09, 9.19, 19.91], [2.67, 4.91, 19.94], [3.81, 7.02, 7.03], [6.35, 7.03, 7.03], [0.01, 4.96, 8.08], [0.01, 2.07, 8.08], [-2.54, 3.51, 8.1], [5.08, 8.05, 9.12], [-2.53, 5.99, 9.12], [1.27, 3.51, 10.52], [-1.27, 3.51, 10.52], [-0.0, 5.83, 10.53], [-0.0, 1.19, 10.53], [-2.54, 6.01, 11.97], [5.08, 8.04, 11.97], [-2.54, 3.51, 12.85], [-0.0, 2.07, 13.02], [0.0, 4.95, 13.02], [6.35, 7.03, 14.04], [3.81, 7.03, 14.04], [-2.54, 4.95, 15.05], [5.08, 9.1, 15.05], [-0.01, 3.51, 15.21], [0.01, 1.02, 16.13], [0.01, 6.0, 16.13], [-1.27, 3.5, 17.51], [1.27, 3.52, 17.5], [-2.51, 5.83, 17.53], [5.05, 8.23, 17.52], [0.02, 6.1, 19.1], [0.05, 0.94, 19.06], [0.01, 3.53, 19.78], [5.17, 9.1, 19.95], [-2.57, 4.91, 19.94], [-1.5, 4.61, 33.29], [-1.5, 6.9, 32.36], [-3.41, 5.68, 31.6], [-1.5, 6.89, 30.02], [-3.41, 5.66, 29.15], [-1.5, 4.43, 28.3], [-3.41, 5.68, 26.7], [-1.49, 4.46, 25.9], [-1.5, 6.74, 25.03], [-1.58, 4.38, 23.49], [-1.4, 6.75, 22.5], [-3.15, 5.31, 21.77], [0.4, 1.09, 33.29], [0.41, 3.39, 32.36], [-1.5, 2.17, 31.6], [0.4, 3.37, 30.02], [-1.5, 2.15, 29.15], [0.4, 0.92, 28.3], [-1.5, 2.17, 26.7], [0.4, 0.91, 25.81], [0.4, 3.22, 25.06], [0.38, 0.82, 23.28], [0.35, 3.22, 22.62], [-1.77, 1.97, 21.78], [2.31, 11.63, 33.29], [-5.31, 6.9, 32.36], [0.4, 12.7, 31.6], [-5.31, 6.89, 30.02], [0.4, 12.69, 29.15], [2.31, 11.46, 28.3], [0.4, 12.71, 26.7], [2.32, 11.53, 25.91], [-5.31, 6.75, 24.95], [2.36, 11.62, 23.49], [-5.26, 6.61, 22.12], [0.3, 12.39, 21.77], [4.21, 8.12, 33.29], [-3.4, 3.39, 32.36], [2.31, 9.19, 31.6], [-3.41, 3.37, 30.02], [2.31, 9.18, 29.15], [4.22, 7.94, 28.3], [2.31, 9.2, 26.7], [4.2, 7.95, 25.84], [-3.39, 3.24, 25.21], [4.21, 7.81, 23.4], [4.13, 10.2, 22.8], [2.32, 9.01, 23.88], [-1.5, 11.63, 33.29], [6.12, 6.9, 32.36], [4.22, 5.68, 31.6], [6.12, 6.89, 30.02], [4.22, 5.66, 29.15], [-1.5, 11.46, 28.3], [4.21, 5.68, 26.7], [-1.51, 11.5, 25.89], [6.1, 6.74, 24.94], [-1.49, 11.49, 23.46], [6.03, 6.68, 22.36], [3.68, 5.28, 21.61], [0.4, 8.12, 33.29], [0.41, 10.41, 32.36], [-1.5, 9.19, 31.6], [0.4, 10.4, 30.02], [-1.5, 9.18, 29.15], [0.4, 7.94, 28.3], [-1.5, 9.2, 26.7], [0.42, 7.97, 25.89], [0.39, 10.27, 25.26], [0.33, 7.97, 23.51], [0.52, 10.28, 22.86], [-0.99, 8.96, 21.73], [2.31, 4.61, 33.29], [2.31, 6.9, 32.36], [0.4, 5.68, 31.6], [2.31, 6.89, 30.02], [0.4, 5.66, 29.15], [2.31, 4.43, 28.3], [0.4, 5.68, 26.7], [2.31, 4.44, 25.86], [2.3, 6.7, 25.0], [2.36, 4.28, 23.46], [2.21, 6.86, 22.46], [0.42, 5.53, 23.36], [-3.41, 8.12, 33.29], [-3.4, 10.41, 32.36], [2.31, 2.17, 31.6], [-3.41, 10.4, 30.02], [2.31, 2.15, 29.15], [-3.41, 7.94, 28.3], [2.31, 2.17, 26.7], [-3.41, 7.95, 25.84], [-3.41, 10.25, 25.07], [-3.39, 7.86, 23.35], [-3.32, 10.19, 22.6], [-5.27, 8.99, 21.84]], "relaxed_positions_A": [[-1.27, 7.02, 7.03], [1.27, 7.03, 7.03], [-5.07, 4.96, 8.08], [2.55, 9.09, 8.08], [0.0, 10.54, 8.1], [0.0, 8.05, 9.12], [0.01, 13.02, 9.12], [-3.81, 3.51, 10.52], [1.27, 10.54, 10.52], [-5.08, 5.83, 10.53], [2.54, 8.22, 10.53], [0.0, 13.04, 11.97], [-0.0, 8.04, 11.97], [0.0, 10.54, 12.85], [2.54, 9.1, 13.02], [-5.08, 4.95, 13.02], [1.27, 7.03, 14.04], [-1.27, 7.03, 14.04], [0.0, 11.98, 15.04], [-0.0, 9.08, 15.05], [2.54, 10.53, 15.24], [2.54, 8.04, 16.14], [-5.08, 6.0, 16.12], [1.27, 10.53, 17.57], [-3.83, 3.52, 17.58], [-0.01, 12.85, 17.53], [0.03, 8.21, 17.56], [-5.09, 6.04, 18.91], [2.53, 8.01, 19.05], [2.47, 10.57, 20.01], [-0.12, 9.08, 19.98], [-0.04, 11.94, 19.93], [-6.35, 7.02, 7.03], [-3.81, 7.03, 7.03], [5.09, 4.96, 8.08], [-2.53, 9.09, 8.08], [2.54, 3.51, 8.1], [-5.08, 8.05, 9.12], [2.55, 5.99, 9.12], [-1.27, 10.54, 10.52], [3.81, 3.51, 10.52], [5.08, 5.83, 10.53], [-2.54, 8.22, 10.53], [2.54, 6.01, 11.97], [-5.08, 8.04, 11.97], [2.54, 3.51, 12.85], [-2.54, 9.1, 13.02], [5.08, 4.95, 13.02], [-3.81, 7.03, 14.04], [-6.35, 7.03, 14.04], [2.54, 4.97, 15.06], [-5.08, 9.09, 15.03], [-2.53, 10.54, 15.2], [-2.55, 8.04, 16.13], [5.08, 6.0, 16.12], [3.81, 3.53, 17.49], [-1.27, 10.52, 17.5], [2.52, 5.84, 17.57], [-5.07, 8.25, 17.52], [5.1, 6.07, 19.0], [-2.6, 7.97, 19.06], [-2.51, 10.55, 19.78], [-5.11, 9.2, 19.94], [2.59, 4.87, 19.97], [3.81, 7.02, 7.03], [6.35, 7.03, 7.03], [0.01, 4.96, 8.08], [0.01, 2.07, 8.08], [-2.54, 3.51, 8.1], [5.08, 8.05, 9.12], [-2.53, 5.99, 9.12], [1.27, 3.51, 10.52], [-1.27, 3.51, 10.52], [-0.0, 5.83, 10.53], [-0.0, 1.19, 10.53], [-2.54, 6.01, 11.97], [5.08, 8.04, 11.97], [-2.54, 3.51, 12.85], [0.0, 2.07, 13.02], [0.0, 4.95, 13.02], [6.35, 7.03, 14.04], [3.81, 7.03, 14.04], [-2.54, 4.96, 15.05], [5.08, 9.08, 15.05], [-0.01, 3.51, 15.2], [0.01, 1.02, 16.13], [-0.0, 6.01, 16.13], [-1.28, 3.5, 17.5], [1.26, 3.52, 17.48], [-2.53, 5.82, 17.55], [5.04, 8.22, 17.54], [-0.0, 6.08, 19.1], [0.03, 0.94, 19.09], [-0.0, 3.53, 19.76], [5.21, 9.11, 19.97], [-2.53, 4.89, 19.95], [-1.49, 4.63, 33.29], [-1.49, 6.92, 32.37], [-3.39, 5.7, 31.6], [-1.49, 6.91, 30.02], [-3.39, 5.68, 29.15], [-1.49, 4.45, 28.3], [-3.4, 5.7, 26.7], [-1.48, 4.47, 25.9], [-1.49, 6.75, 24.99], [-1.58, 4.41, 23.46], [-1.4, 6.77, 22.48], [-3.13, 5.32, 21.75], [0.42, 1.11, 33.29], [0.42, 3.41, 32.37], [-1.49, 2.19, 31.6], [0.42, 3.39, 30.02], [-1.49, 2.17, 29.15], [0.42, 0.94, 28.3], [-1.49, 2.19, 26.7], [0.41, 0.92, 25.8], [0.42, 3.23, 25.06], [0.41, 0.83, 23.27], [0.39, 3.26, 22.62], [-1.72, 1.97, 21.77], [2.32, 11.65, 33.29], [-5.3, 6.92, 32.37], [0.42, 12.72, 31.6], [-5.3, 6.91, 30.02], [0.42, 12.71, 29.15], [2.32, 11.48, 28.3], [0.41, 12.73, 26.7], [2.33, 11.53, 25.91], [-5.29, 6.75, 24.9], [2.38, 11.63, 23.48], [-5.25, 6.62, 22.18], [0.3, 12.41, 21.78], [4.23, 8.14, 33.29], [-3.39, 3.41, 32.37], [2.32, 9.21, 31.6], [-3.4, 3.39, 30.02], [2.32, 9.2, 29.15], [4.23, 7.96, 28.3], [2.32, 9.22, 26.7], [4.22, 7.97, 25.85], [-3.36, 3.27, 25.18], [4.23, 7.83, 23.42], [4.18, 10.2, 22.79], [2.33, 9.05, 24.02], [-1.49, 11.65, 33.29], [6.13, 6.92, 32.37], [4.23, 5.7, 31.6], [6.13, 6.91, 30.02], [4.23, 5.68, 29.15], [-1.49, 11.48, 28.3], [4.22, 5.7, 26.7], [-1.51, 11.5, 25.89], [6.11, 6.74, 24.94], [-1.49, 11.5, 23.43], [6.04, 6.72, 22.41], [3.62, 5.28, 21.57], [0.42, 8.14, 33.29], [0.42, 10.43, 32.37], [-1.49, 9.21, 31.6], [0.42, 10.42, 30.02], [-1.49, 9.2, 29.15], [0.42, 7.96, 28.3], [-1.49, 9.22, 26.7], [0.41, 7.99, 25.89], [0.39, 10.29, 25.23], [0.35, 7.99, 23.49], [0.51, 10.27, 22.85], [-1.02, 8.96, 21.7], [2.32, 4.63, 33.29], [2.32, 6.92, 32.37], [0.42, 5.7, 31.6], [2.32, 6.91, 30.02], [0.42, 5.68, 29.15], [2.32, 4.45, 28.3], [0.41, 5.7, 26.7], [2.33, 4.46, 25.89], [2.31, 6.72, 25.0], [2.39, 4.34, 23.49], [2.24, 6.87, 22.52], [0.43, 5.58, 23.42], [-3.4, 8.14, 33.29], [-3.39, 10.43, 32.37], [2.32, 2.19, 31.6], [-3.4, 10.42, 30.02], [2.32, 2.17, 29.15], [-3.39, 7.96, 28.3], [2.32, 2.19, 26.7], [-3.39, 7.96, 25.83], [-3.4, 10.26, 25.06], [-3.38, 7.87, 23.34], [-3.35, 10.22, 22.62], [-5.27, 8.99, 21.84]], "largest_force_eV_per_A": 0.054}, "notes_on_the_results": {"warnings": ["The joined cell has rearranged, moving an atom of H in LaH₂ by 2.3 Å, and another search could end elsewhere."]}, "run_times": ["structure search with the learned potential PET-MAD and D3 (192 atoms): 324 s on 16 vCPUs (AMD EPYC).", "r²SCAN+rVV10 relaxation of a slab in our DFT code, 7 runs (96 to 192 atoms): 35 to 501 s each on 16 vCPUs (AMD EPYC).", "r²SCAN+rVV10 single point of a slab in our DFT code, 3 runs (192 atoms): 182 to 354 s each on 60 vCPUs (AMD EPYC, Intel Xeon).", "r²SCAN+rVV10 single point of a slab in our DFT code, 4 runs (96 atoms): 30 to 93 s each on 16 vCPUs (AMD EPYC, Intel Xeon)."]}